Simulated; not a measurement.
{"formula": "LaAuOTe", "space_group": "Cmme", "property": "band gap under pressure", "method": {"name": "r²SCAN, from cells of slightly less and more volume with the shape and atoms relaxed, at 0 K", "program": "dft", "known_error": "In our tests of r²SCAN on nine mostly stiff crystals without moments, the gap's dE/d ln V was on average 1.0 eV from the measured one and its dE/dP 7 meV per GPa, though a soft crystal's error per GPa can be many times that."}, "notes": ["The slopes leave out spin–orbit coupling, which can change them.", "The remaining notes are on the crystal's structure and ground state.", "With spin–orbit coupling a gap in r²SCAN is usually too narrow, so it needn't be nearer the real one than the gap without."], "caution": "The crystal's structure or ground state is in some doubt; see the notes after the results.", "structure": {"cell": {"a": 5.969, "b": 6.017, "c": 10.331}, "sites": [["La", "4g", 0, 0.25, 0.3872], ["Au", "4e", 0.25, 0.25, 0], ["O", "4b", 0.25, 0, 0.5], ["Te", "4g", 0, 0.25, 0.7881]], "relaxed_in": "r²SCAN", "starting_structure": "a calculated one from the Open Quantum Materials Database"}, "values": {"gap_slope_with_pressure_meV_per_GPa": -24.9, "gap_slope_with_log_volume_eV": 1.77, "least_direct_gap_slope_with_log_volume_eV": 1.99, "hydrostatic_bulk_modulus_GPa": 71.1}, "ground_state": {"method": "r²SCAN", "program": "dft", "energy_above_hull_meV_per_atom": 51, "band_gap_eV": 0.74, "band_gap_with_spin_orbit_eV": 0.61, "magnetic_order": "none"}, "notes_on_the_results": {"notes": ["With 2% less and more volume (steps of 0.02 in ln V), and the shape and atoms relaxed, the pressure changes by +1.49 and −1.35 GPa, which is a bulk modulus of 71.1 GPa. Each 1% of volume changes a by 0.27%, b by 0.32% and c by 0.42%.", "The r²SCAN gap changes by −37 meV when squeezed and by +34 meV when stretched, so dE/d ln V is 1.77 eV and dE/dP is −24.9 meV per GPa.", "The least direct gap changes by −41 meV when squeezed and by +39 meV when stretched, so its dE/d ln V is 1.99 eV and its dE/dP is −28.1 meV per GPa.", "The remaining notes are on the crystal's structure and ground state.", "Without spin–orbit coupling, a narrow gap in r²SCAN of a compound of Sb, Te, Hg or Tl can be too wide as well as too narrow."]}, "run_times": {"this_property": ["r²SCAN relaxation in a fixed cell, 6 runs (8 atoms, 196 k-points): from 7 s (1 step) to 15 s (4 steps) on 16 vCPUs, summing to 67 s.", "r²SCAN single point with band energies, 3 runs (8 atoms, bands at 44 k-points): from 14 s to 23 s (both of those: 144 k-points) on 4 vCPUs (AMD EPYC), summing to 52 s.", "Together these used 21 vCPU-minutes."]}}